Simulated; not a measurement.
{"material": "amorphous Hf₆₇Zr₂₅Al₈ oxide", "nominal_atomic_percent": {"Al": 2.7, "Hf": 22.64, "O": 66.22, "Zr": 8.45}, "how_its_cells_were_made": "The learned potential PET-MAD-S 1.6 cooled 6 melts of about 100 atoms (starting temperature 4300 to 4500 K) at 95 to 98 K/ps, with its pressure corrected to DFT's, to 45% of their starting temperature, and then to 300 K in a few ps. VASP, in r²SCAN+rVV10 without spin, then relaxed each glass's atoms and volume at 0 K. Springs kept the hot anions from pairing. So fast a quench leaves more disorder than a real glass has, and the composition may really crystallise or unmix.", "cell": "Number 6 of 6. One cell's values scatter about the glass's.", "atoms_in_the_cell": {"Al": 2, "Hf": 23, "O": 67, "Zr": 9}, "structure": {"method": "A learned potential's quench, last relaxed in r²SCAN+rVV10 by our DFT code.", "cubic_cell_side_angstrom": 10.655, "positions_angstrom": {"Al": [[3.69, 2.23, 3.69], [4.26, 9.58, 3.71]], "Hf": [[1.27, 2.29, 1.45], [3.63, 7.07, 10.31], [10.32, 9.01, 6.61], [7.99, 8.0, 9.46], [6.65, 8.82, 5.58], [0.79, 0.94, 4.65], [10.29, 10.24, 1.8], [8.5, 4.64, 7.41], [1.91, 7.63, 2.73], [8.48, 0.52, 8.2], [3.81, 6.24, 5.01], [3.05, 3.25, 6.61], [6.53, 4.34, 4.39], [5.57, 0.97, 6.37], [5.43, 9.9, 9.12], [0.75, 8.25, 9.65], [1.19, 6.02, 7.24], [6.32, 7.57, 2.18], [8.37, 1.55, 4.71], [1.49, 0.71, 8.95], [3.77, 10.59, 1.0], [6.01, 2.81, 9.46], [8.45, 3.23, 1.99]], "O": [[8.43, 9.64, 1.58], [10.12, 5.08, 6.05], [7.66, 2.4, 0.05], [6.7, 4.27, 2.28], [10.24, 1.19, 9.06], [9.89, 1.61, 1.05], [8.6, 2.71, 8.07], [0.08, 3.31, 2.64], [9.78, 0.3, 3.74], [1.44, 9.54, 8.06], [2.61, 1.25, 10.59], [4.23, 2.85, 8.3], [5.46, 6.1, 3.69], [5.88, 8.82, 3.69], [6.65, 4.36, 8.36], [3.28, 9.06, 2.25], [10.54, 7.4, 7.86], [4.88, 6.63, 1.2], [2.04, 2.56, 4.5], [6.44, 1.22, 8.22], [2.9, 5.23, 0.55], [8.49, 3.63, 3.99], [5.3, 0.86, 10.56], [9.27, 4.65, 0.78], [10.25, 2.42, 5.3], [10.47, 5.8, 3.3], [7.56, 1.49, 2.75], [2.84, 5.9, 3.17], [3.16, 8.23, 4.48], [7.44, 10.08, 9.83], [4.08, 10.47, 7.75], [1.4, 0.59, 2.62], [0.38, 7.47, 5.42], [1.86, 1.73, 7.29], [7.77, 6.58, 8.1], [7.58, 5.57, 5.69], [5.31, 7.45, 6.2], [1.85, 7.55, 0.75], [8.09, 6.93, 3.11], [2.84, 7.15, 6.73], [4.72, 4.86, 6.25], [4.87, 3.62, 0.21], [3.65, 9.22, 10.13], [4.67, 3.68, 3.78], [6.79, 2.63, 5.64], [7.54, 7.13, 0.61], [4.23, 0.64, 3.0], [2.01, 6.83, 9.05], [9.76, 7.47, 10.42], [9.96, 4.8, 8.72], [6.96, 0.16, 5.15], [0.0, 8.3, 2.45], [5.72, 9.46, 1.23], [4.58, 10.01, 5.43], [4.28, 5.61, 9.05], [2.1, 4.92, 5.54], [9.36, 9.33, 8.48], [2.05, 4.37, 8.03], [6.71, 9.6, 7.42], [4.13, 1.93, 5.49], [9.33, 0.27, 6.4], [5.69, 7.84, 9.19], [1.07, 3.18, 10.26], [1.35, 9.96, 5.59], [0.7, 10.01, 0.05], [8.59, 8.35, 5.62], [3.03, 2.96, 2.1]], "Zr": [[3.02, 9.13, 6.48], [7.09, 0.32, 1.1], [0.47, 4.09, 4.43], [9.28, 6.6, 4.8], [9.72, 3.13, 9.8], [9.38, 6.57, 1.54], [4.42, 4.71, 1.97], [3.03, 3.93, 9.76], [5.68, 6.11, 7.76]]}}, "density": {"method": "The volume that VASP's r²SCAN+rVV10 gave after the learned potential's quench.", "known_error": "It was 4% from the measured density (root mean square) in 45 oxide glasses and dense films.", "g_per_cm3": 8.31}, "thermal_conductivity": {"method": "Calculated by the harmonic theory of Allen and Feldman, in r²SCAN+rVV10 without spin, by our plane-wave PAW DFT code. That relaxed the cell's atoms again at its volume, to 0.003 eV/Å, and found its force constants by perturbation theory, at 500 eV and Γ. They were interpolated to 4×4×4 wavevectors, with the long-ranged forces of the Born charges. A mode's diffusivity sums its couplings to the others by the heat flux, and we gave that sum's delta function a Gaussian's standard deviation of 1.1 meV, which is four spacings of the lower half of the modes. The modes have Bose–Einstein statistics, and the structure is frozen at every temperature. Anharmonicity, the long free paths of sound waves, any electrons' heat and a film's interfaces are left out.", "known_error": "It usually reads low, and it failed its check on films. For about 55 bulk oxide glasses at room temperature, it gave a median 0.8 of the measured value, and 0.65 to 1.1 for eight in ten. About a quarter of those were measured as diffusivities, which we multiplied by our own heat capacities. For 19 oxide and nitride films the median was 0.8 too, but that range was 0.5 to 1.6, and it predicted the changes between one laboratory's films no better than assuming none. In–Zn and In–Ga–Zn oxides read 0.45 to 0.75, and no oxide of Hf or Zr could be checked. Other temperatures are nearly unchecked, and the cold values can be much lower still, as Si₃N₄'s was at 100 K.", "cautions": ["Some of these results are doubtful; see the notes after them."], "at_300_k_w_per_m_k": 0.919, "along_x_y_and_z_at_300_k_w_per_m_k": [0.903, 0.881, 0.972], "by_temperature_w_per_m_k": {"100 K": 0.441, "150 K": 0.617, "200 K": 0.751, "250 K": 0.849, "300 K": 0.919, "400 K": 1.01, "500 K": 1.06, "600 K": 1.09}, "notes_on_the_results": {"cautions": ["In this cell, some interpolated modes away from Γ are imaginary, and are left out."]}}, "dielectric_response": {"method": "Perturbation theory in r²SCAN+rVV10 by our DFT code, on a shifted 2×2×2 mesh, with the ions' part from the harmonic modes at Γ. One soft mode can dominate that part in a cell.", "known_error": "These weren't themselves checked against measurements. In 356 oxide cells both constants were a median 2% above those of a method in VASP, whose static constant erred by about 25% against measured oxides. That one was 1.6 to 1.8 times too high for five of nine films with much La or Zr, and only 0.4 to 0.6 of the four highest measured constants, those of Nb₂O₅, SrTa₂O₆, LaLuO₃ and a bismuth borate.", "electronic_dielectric_constant": 4.5, "static_dielectric_constant": 21.9, "mean_born_charges_e": {"Al": 3.09, "Hf": 5.03, "O": -2.5, "Zr": 5.07}}, "run_times": ["r²SCAN+rVV10 relaxation, perturbation theory with a field and Allen–Feldman sums in our DFT code (101 atoms): 562 s on 16 vCPUs (AMD EPYC)."]}